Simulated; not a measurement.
{"formula": "CuAlBrCl3", "space_group": "P1", "property": "orbital make-up of the electronic states", "method": {"name": "r²SCAN+rVV10, with Löwdin's projections of the states", "program": "our DFT code", "known_error": "In our tests on 61 crystals, our DFT code and VASP agreed within 0.05 eV on a centre and 1 point on a share nine times in ten, but another choice of orbitals often changes a share by 10 to 60% of itself, and typically moves a centre by 0.1 eV, or by 0.3 for an early metal's d and 0.7 for a metal's p."}, "notes": ["Our DFT code projects the states on free atoms' orbitals, made orthogonal by Löwdin's method, and our own script averages over energy, so counts and shares are approximate.", "A shell's centre is the mean energy of the middle 80% of its filled states, over all its element's atoms, and its marks are the means around their 10% and 90% points. Its count includes its share of the bonds, so a formally empty shell has one too.", "Energies are from the valence-band top, and states are counted down to −12 eV, or −17 for Al 3p, Br 4p and Cl 3p. A shell may have gaps between its marks, so its centre is a mean and needn't be a level. Weight in a distant band can pull a mark far out, and the centre too.", "The shares of the highest filled and the lowest empty state are means over any states that are degenerate with them. Those within 0.3 eV can differ, since a flatter band nearby can outweigh that state.", "These states are calculated without spin–orbit coupling, which would split Br 4p.", "The remaining notes are on the crystal's structure and ground state.", "r²SCAN binds monovalent Cu in halides too weakly against divalent Cu and the metal, by 0.3 to 0.5 eV for each Cu atom in our tests against measurement. So it makes the real CuCl, CuBr and CuI unstable, and halides with less Cu too stable.", "r²SCAN+rVV10 puts Cu's and Ag's filled d levels too high, so such a compound's gap is typically 1 to 2 eV too narrow, and can close."], "caution": "Some of these results are doubtful; see the notes after them.", "structure": {"cell": {"a": 5.365, "b": 5.383, "c": 6.292, "alpha": 65.98, "beta": 65.29, "gamma": 90.62}, "sites": [["Cu", "1a", 0, 0, 0], ["Al", "1a", 0.7465, 0.2343, 0.5086], ["Br", "1a", 0.1337, 0.6011, 0.2567], ["Cl", "1a", 0.3998, 0.3553, 0.7489], ["Cl", "1a", 0.6296, 0.1254, 0.2636], ["Cl", "1a", 0.8573, 0.882, 0.747]], "relaxed_in": "r²SCAN+rVV10", "starting_structure": "a calculated one from the Open Quantum Materials Database"}, "values": {"filled_shells": {"Cu 3d": {"electrons_per_atom": 9.9, "centre_eV": -0.39, "lower_mark_eV": -2.4, "upper_mark_eV": -0.1}, "Al 3p": {"electrons_per_atom": 1.5, "centre_eV": null, "lower_mark_eV": null, "upper_mark_eV": -3.4}, "Br 4p": {"electrons_per_atom": 5.4, "centre_eV": -3.35, "lower_mark_eV": -5.2, "upper_mark_eV": -1.8}, "Cl 3p": {"electrons_per_atom": 5.5, "centre_eV": -4.11, "lower_mark_eV": -5.9, "upper_mark_eV": -2.5}}, "shares_within_0.3_eV_of_the_valence_band_top_percent": {"Cu 3d": 83, "Cl 3p": 10, "Br 4p": 5, "Al 3p": 1, "the rest": 2}, "shares_within_0.3_eV_of_the_conduction_band_bottom_percent": {"Cl 3p": 10, "Br 4p": 4, "Al 3p": 1, "the rest": 85}, "shares_of_the_highest_filled_state_percent": {"Cu 3d": 80, "Cl 3p": 13, "Br 4p": 6, "the rest": 2}, "shares_of_the_lowest_empty_state_percent": {"Cl 3p": 8, "Br 4p": 4, "the rest": 88}}, "ground_state": {"method": "r²SCAN+rVV10", "program": "our DFT code", "energy_above_hull_meV_per_atom": 37, "magnetic_order": "none"}, "notes_on_the_results": {"notes": ["Part of Al 3p lies far down, among the s bands, which pull its lower mark down to −16.3 eV, and can pull its centre too, which comes out at −9.17 eV, so neither is given as a value.", "The rest of the states lies in shells that aren't named, such as most elements' outer s, or in no orbital, as between the atoms. At the conduction-band bottom it is so large that the named shells are a poor description. Most metals' empty p shells aren't projected on, so their neighbours' counts and shares take in part of that weight."]}, "run_times": {"this_property": ["Our DFT code, r²SCAN+rVV10 single point with density of states (6 atoms, 180 k-points, 1,584-point k-mesh for the density of states): 50 s on 16 vCPUs (Intel Xeon)."]}}